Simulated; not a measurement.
{"series": "Capture at the levels of Sc_La in hexagonal La₂O₃", "what_changes": "the charge", "about": "These values are gathered from the members' own records, and the series may have further members that aren't given here. A pair of members is compared in the methods that have both. The methods disagree on it if two put it in opposite orders, each by more than any stated margin, and it's otherwise too close to tell if one is within that margin. Signs are counted likewise. A percentage is null where the mean size is within the margin. Agreement between methods doesn't show that they're right.", "quantities": [{"quantity": "the level above the valence band, in eV", "methods_and_checks": ["DFT, in supercells of 120 to 224 sites, with the screened hybrid HSE06, r²SCAN with 1/ε∞ of exact exchange (DD-r²SCAN), the middle-range hybrid HISS and plain r²SCAN. Each has its own band edges and its own curves, along the line between the two charges' minima. A small v is a vacancy. HSE06's levels passed their lab check, missing 55 measured ones, mostly in Si, Ge and GaN, by 0.13 eV on average (10% of the gap), while HISS's and r²SCAN's failed it. HSE06's differences within a host missed by 0.14 eV, nearly their own mean size, its only three in oxides were about 0.4 eV too shallow, and no gate oxide or silicon nitride was checked."], "members": [{"member": "(+1/0)", "note": "Its own record has further notes. It's outside the gap in r²SCAN.", "HSE06": 0.58, "DD-r²SCAN": 1.1, "HISS": 1.12, "r²SCAN": -0.04}, {"member": "(0/-1)", "note": "Its own record has further notes. The carrier lies on a few of the host's atoms, with much of it far from the defect. So this is probably the host's own polaron, held at most by the defect's charge and strain.", "HSE06": 4.88, "DD-r²SCAN": 5.4, "HISS": 5.55, "r²SCAN": 4.12}], "agreement": {"margin": 0.03, "all methods": {"on_each_pair's_order": {"disagree": 0}}, "DD-r²SCAN against HSE06": {"on_each_member's_sign": {"agree": 2, "disagree": 0}, "on_each_pair's_order": {"disagree": 0}, "mean_difference": 0.52, "mean_absolute_difference_as_percent_of_the_mean_size": 19.0, "mean_absolute_difference_in_changes_between_members_as_percent_of_their_mean_size": 0.0}, "HISS against HSE06": {"on_each_member's_sign": {"agree": 2, "disagree": 0}, "on_each_pair's_order": {"disagree": 0}, "mean_difference": 0.605, "mean_absolute_difference_as_percent_of_the_mean_size": 22.2, "mean_absolute_difference_in_changes_between_members_as_percent_of_their_mean_size": 3.0}, "r²SCAN against HSE06": {"on_each_pair's_order": {"disagree": 0}, "mean_difference": -0.69, "mean_absolute_difference_as_percent_of_the_mean_size": 25.3, "mean_absolute_difference_in_changes_between_members_as_percent_of_their_mean_size": 3.3}}}, {"quantity": "the mean of the two charges' relaxation energies, in eV", "methods_and_checks": ["DFT, in supercells of 120 to 224 sites, with the screened hybrid HSE06, r²SCAN with 1/ε∞ of exact exchange (DD-r²SCAN), the middle-range hybrid HISS and plain r²SCAN. Each has its own band edges and its own curves, along the line between the two charges' minima. A small v is a vacancy. These missed their lab check: 20 in HSE06, mostly in GaN, were too large by 0.17 eV on average (53% of their mean), as an offset and not a factor, though changes within a host were good to 28%."], "members": [{"member": "(+1/0)", "note": "Its own record has further notes. HSE06's and r²SCAN's rest on an extended curve.", "HSE06": 1.01, "DD-r²SCAN": 1.08, "HISS": 1.15}, {"member": "(0/-1)", "note": "Its own record has further notes. The carrier lies on a few of the host's atoms, with much of it far from the defect. So this is probably the host's own polaron, held at most by the defect's charge and strain. HSE06's, DD-r²SCAN's, HISS's and r²SCAN's rest on an extended curve.", "HSE06": 0.92, "DD-r²SCAN": 0.98, "HISS": 0.97, "r²SCAN": 0.81}]}]}